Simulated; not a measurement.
{"material": "amorphous Al₄₇Y₂₆Si₁₄B₁₃ oxynitride with 32% N", "nominal_atomic_percent": {"Al": 19.97, "B": 5.52, "N": 18.4, "O": 39.11, "Si": 5.95, "Y": 11.05}, "how_its_cells_were_made": "The learned potential PET-MAD-S 1.6 cooled 6 melts of about 100 atoms (starting temperature 4000 to 4200 K) at 110 to 120 K/ps, with its pressure corrected to DFT's, to 45% of their starting temperature, and then to 300 K in a few ps. VASP, in r²SCAN+rVV10 without spin, then relaxed each glass's atoms and volume at 0 K. Springs kept the hot anions from pairing. So fast a quench leaves more disorder than a real glass has, and the composition may really crystallise or unmix.", "caution": "Some of these results are doubtful; see the notes after them.", "cell": "Number 2 of 6. One cell's values scatter about the glass's.", "atoms_in_the_cell": {"Al": 20, "B": 6, "N": 19, "O": 39, "Si": 6, "Y": 11}, "structure": {"method": "A learned potential's quench, last relaxed in r²SCAN+rVV10 by our DFT code.", "cubic_cell_side_angstrom": 10.606, "positions_angstrom": {"Al": [[7.47, 2.14, 4.25], [8.22, 9.94, 3.26], [3.09, 10.57, 4.24], [2.02, 8.91, 6.46], [6.19, 6.34, 6.39], [2.62, 6.96, 9.22], [3.87, 1.35, 1.81], [4.85, 8.5, 5.57], [9.81, 3.36, 6.89], [4.16, 2.92, 4.67], [8.68, 6.02, 8.07], [4.32, 2.65, 9.28], [1.75, 3.35, 2.29], [7.84, 1.34, 1.0], [10.46, 8.15, 10.07], [6.52, 3.5, 6.96], [4.05, 4.54, 1.85], [5.6, 0.59, 10.23], [1.31, 6.52, 1.58], [2.93, 6.77, 4.07]], "B": [[10.22, 7.93, 7.45], [9.02, 6.07, 2.49], [7.93, 7.44, 0.68], [10.38, 2.39, 0.54], [1.88, 4.46, 5.5], [6.45, 3.24, 1.57]], "N": [[3.24, 4.03, 5.95], [4.76, 9.82, 4.29], [8.06, 2.81, 7.85], [5.12, 3.97, 8.11], [6.77, 4.81, 5.69], [6.6, 7.55, 0.02], [8.62, 5.87, 3.88], [3.55, 2.95, 2.8], [9.12, 2.4, 10.6], [0.78, 3.53, 5.69], [1.23, 6.96, 10.43], [1.04, 2.35, 0.87], [7.78, 0.41, 4.68], [0.21, 8.4, 6.38], [8.85, 3.19, 4.94], [9.56, 7.58, 8.54], [9.39, 5.3, 6.56], [5.91, 4.51, 1.74], [8.03, 6.36, 1.56]], "O": [[5.9, 2.44, 5.31], [8.95, 0.33, 1.96], [5.43, 0.37, 1.87], [2.6, 2.44, 8.74], [7.25, 2.48, 2.48], [3.39, 1.43, 5.12], [0.44, 9.88, 9.84], [7.06, 6.71, 7.86], [4.87, 9.49, 9.98], [8.2, 10.17, 7.45], [2.66, 5.38, 8.32], [3.94, 1.29, 0.05], [10.36, 6.26, 2.3], [0.3, 3.74, 3.1], [1.73, 5.68, 4.88], [6.9, 8.91, 2.76], [5.5, 9.14, 7.07], [4.55, 6.33, 6.93], [2.49, 8.31, 8.18], [4.63, 8.44, 1.82], [10.38, 3.73, 8.72], [0.07, 1.34, 4.13], [4.14, 6.93, 10.21], [6.4, 2.47, 0.37], [2.18, 4.92, 1.53], [7.36, 0.19, 10.23], [2.38, 10.5, 7.2], [8.21, 4.97, 9.51], [10.4, 1.47, 7.15], [5.28, 1.23, 8.56], [2.68, 0.26, 2.51], [4.13, 5.87, 3.18], [9.68, 9.08, 3.78], [8.95, 8.33, 0.36], [3.97, 4.01, 10.56], [1.79, 7.54, 2.96], [1.57, 9.9, 4.79], [3.17, 7.93, 5.43], [6.1, 7.44, 5.05]], "Si": [[10.44, 2.93, 4.38], [5.42, 9.58, 2.76], [3.91, 4.9, 7.3], [5.06, 8.12, 0.27], [8.81, 3.48, 9.23], [8.4, 4.88, 5.24]], "Y": [[6.42, 6.34, 3.13], [9.36, 0.57, 8.93], [6.27, 0.41, 6.41], [0.52, 10.35, 2.66], [9.79, 10.47, 5.69], [1.74, 4.12, 9.9], [5.96, 5.28, 10.09], [2.02, 1.94, 6.74], [7.01, 8.75, 8.68], [2.66, 10.29, 9.25], [10.5, 7.02, 4.48]]}}, "density": {"method": "The volume that VASP's r²SCAN+rVV10 gave after the learned potential's quench.", "known_error": "It was 4% from the measured density (root mean square) in 45 oxide glasses and dense films.", "g_per_cm3": 3.68}, "thermal_conductivity": {"method": "Calculated by the harmonic theory of Allen and Feldman, in r²SCAN+rVV10 without spin, by our plane-wave PAW DFT code. That relaxed the cell's atoms again at its volume, to 0.003 eV/Å, and found its force constants by perturbation theory, at 500 eV and Γ. They were interpolated to 4×4×4 wavevectors, with the long-ranged forces of the Born charges. A mode's diffusivity sums its couplings to the others by the heat flux, and we gave that sum's delta function a Gaussian's standard deviation of 1.4 meV, which is four spacings of the lower half of the modes. The modes have Bose–Einstein statistics, and the structure is frozen at every temperature. Anharmonicity, the long free paths of sound waves, any electrons' heat and a film's interfaces are left out.", "known_error": "It usually reads low, and it failed its check on films. For about 55 bulk oxide glasses at room temperature, it gave a median 0.8 of the measured value, and 0.65 to 1.1 for eight in ten. About a quarter of those were measured as diffusivities, which we multiplied by our own heat capacities. For 19 oxide and nitride films the median was 0.8 too, but that range was 0.5 to 1.6, and it predicted the changes between one laboratory's films no better than assuming none. In–Zn and In–Ga–Zn oxides read 0.45 to 0.75, and no oxide of Hf or Zr could be checked. Other temperatures are nearly unchecked, and the cold values can be much lower still, as Si₃N₄'s was at 100 K.", "at_300_k_w_per_m_k": 0.971, "along_x_y_and_z_at_300_k_w_per_m_k": [1.03, 0.914, 0.965], "by_temperature_w_per_m_k": {"100 K": 0.43, "150 K": 0.636, "200 K": 0.787, "250 K": 0.894, "300 K": 0.971, "400 K": 1.07, "500 K": 1.12, "600 K": 1.16}}, "dielectric_response": {"method": "Perturbation theory in r²SCAN+rVV10 by our DFT code, on a shifted 2×2×2 mesh, with the ions' part from the harmonic modes at Γ. One soft mode can dominate that part in a cell.", "known_error": "These weren't themselves checked against measurements. In 356 oxide cells both constants were a median 2% above those of a method in VASP, whose static constant erred by about 25% against measured oxides. That one was 1.6 to 1.8 times too high for five of nine films with much La or Zr, and only 0.4 to 0.6 of the four highest measured constants, those of Nb₂O₅, SrTa₂O₆, LaLuO₃ and a bismuth borate.", "electronic_dielectric_constant": 3.55, "static_dielectric_constant": 14.0, "mean_born_charges_e": {"Al": 2.75, "B": 1.94, "N": -2.32, "O": -2.07, "Si": 3.06, "Y": 3.62}}, "notes_on_the_results": {"caution": ["In this cell, as last relaxed in r²SCAN+rVV10 by our DFT code, boron has only two neighbours within 2 Å at 2 of 6 sites. The learned potential's fast quench often leaves such atoms, which a real glass needn't have. In r²SCAN+rVV10, cells with them typically have a harmonic mode at 1,800 to 2,100 cm⁻¹, which cells without them lack."]}, "run_times": ["r²SCAN+rVV10 relaxation, perturbation theory with a field and Allen–Feldman sums in our DFT code (101 atoms): 453 s on 16 vCPUs (AMD EPYC)."]}